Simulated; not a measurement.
{"formula": "SrAl2S4", "space_group": "Fddd", "property": "Seebeck coefficient against doping and temperature", "of": {"carriers": "holes"}, "method": {"name": "Boltzmann equation at a constant relaxation time, on r²SCAN's bands with spin–orbit coupling", "program": "The DFT code and BoltzTraP2 26.3.1", "known_error": "In our only tests with gaps over 1 eV in r²SCAN, on three oxides and TiCoSb, whose gaps reach 2.2 eV, it fell short of all 14 measured coefficients, typically by a third. Our checks add no k-points between the lines that a note describes, so a value can occasionally be off by several times what they show, above all where many bands cross near an edge, as in a supercell."}, "notes": ["Each mass is that of one parabolic band with as many holes and the same conductivity or Seebeck coefficient.", "The values without an axis are for grains of all orientations side by side.", "While one sign of carrier conducts, the coefficient depends on how the relaxation time changes with energy, and not on its length. The second set of values has scattering in proportion to the density of states, which in doped crystals missed measurements by more, nearly always falling short, and sometimes had the wrong sign.", "The highest power factor is sought among the dopings of 10¹⁷ to 10²¹ per cm³ that give the coefficient the carriers' own sign, and leave the Fermi level within 0.5 eV of the gap.", "Doping only moves the Fermi level in the static crystal's bands, which is crude at 10²¹ per cm³. Phonon drag and polarons are left out, and whether the crystal can be so doped or so heated isn't calculated.", "The remaining notes are on the crystal's structure and ground state.", "The gap in r²SCAN is typically 20 to 30% too narrow, by our tests."], "structure": {"origin_choice": 2, "cell": {"a": 12.174, "b": 20.55, "c": 21.04}, "sites": [["Sr", "8a", 0.125, 0.125, 0.125], ["Sr", "8b", 0.125, 0.125, 0.625], ["Sr", "16g", 0.125, 0.125, 0.3736], ["Al", "32h", 0.084, 0.303, 0.2499], ["Al", "32h", 0.1219, 0.2627, 0.7504], ["S", "32h", 0.0007, 0, 0.9189], ["S", "32h", 0.0009, 0.2503, 0.6693], ["S", "32h", 0.0097, 0.3459, 0.4992], ["S", "32h", 0.014, 0.0747, 0.7507]], "relaxed_in": "r²SCAN", "starting_structure": "a calculated one from the Materials Project"}, "values": {"net_doping_per_cm3": [1e+18, 1e+19, 1e+20, 1e+21], "seebeck_coefficient_microvolt_per_K": {"300 K": [610, 413, 224, 70], "600 K": [696, 497, 301, 112], "900 K": [738, 540, 342, 147]}, "seebeck_coefficient_with_scattering_by_density_of_states_microvolt_per_K": {"300 K": [539, 342, 155, 31], "600 K": [635, 437, 242, 64], "900 K": [688, 490, 292, 100]}, "seebeck_coefficient_by_axis_microvolt_per_K": {"a": {"300 K": [633, 436, 247, 76], "600 K": [711, 513, 316, 122], "900 K": [753, 554, 356, 162]}, "b": {"300 K": [632, 435, 252, 98], "600 K": [728, 529, 332, 140], "900 K": [763, 564, 366, 168]}, "c": {"300 K": [598, 401, 210, 55], "600 K": [678, 480, 283, 95], "900 K": [721, 523, 325, 129]}}, "conductivity_over_relaxation_time_1e18_per_ohm_m_s": {"300 K": [0.022, 0.22, 2.1, 15], "600 K": [0.015, 0.15, 1.4, 11], "900 K": [0.01, 0.1, 0.97, 7.9]}, "conductivity_over_relaxation_time_by_axis_1e18_per_ohm_m_s": {"a": {"300 K": [0.013, 0.13, 1.3, 12], "600 K": [0.01, 0.1, 1.0, 8.3], "900 K": [0.0073, 0.072, 0.71, 6.0]}, "b": {"300 K": [0.01, 0.1, 1.0, 10], "600 K": [0.009, 0.089, 0.89, 8.0], "900 K": [0.0068, 0.068, 0.67, 5.9]}, "c": {"300 K": [0.043, 0.42, 4.0, 24], "600 K": [0.026, 0.26, 2.5, 17], "900 K": [0.016, 0.16, 1.5, 12]}}, "fermi_level_below_the_valence_band_top_eV": {"300 K": [-0.12, -0.06, 0.01, 0.11], "600 K": [-0.3, -0.19, -0.06, 0.08], "900 K": [-0.52, -0.34, -0.16, 0.04]}, "conductivity_mass_in_electron_masses": {"300 K": [1.3, 1.3, 1.4, 1.8], "600 K": [1.9, 1.9, 1.9, 2.5], "900 K": [2.8, 2.8, 2.9, 3.6]}, "seebeck_mass_in_electron_masses": {"300 K": [2.5, 2.5, 2.5, 2.4], "600 K": [2.4, 2.4, 2.4, 2.1], "900 K": [2.2, 2.2, 2.2, 2.0]}, "highest_power_factor_over_relaxation_time_1e10_W_per_m_K2_s": {"300 K": 12, "600 K": 18, "900 K": 19}, "doping_at_that_power_factor_per_cm3": {"300 K": 3e+20, "600 K": 4e+20, "900 K": 6e+20}, "seebeck_coefficient_at_that_power_factor_microvolt_per_K": {"300 K": 148, "600 K": 183, "900 K": 195}, "gap_of_these_bands_eV": 4.16}, "ground_state": {"method": "r²SCAN", "program": "dft", "energy_above_hull_meV_per_atom": 0, "magnetic_order": "none"}, "notes_on_the_results": {"notes": ["The bands have a gap of 4.16 eV, against a gap of 4.16 eV without spin–orbit coupling.", "Within 0.3 eV of their top, the valence bands have maxima at the zone-boundary point k = (0, 1, 0) (one valley, shared by 2 bands), at Γ (one valley, 0.07 eV lower), at the zone-boundary point k = (0, 0, 1) (one valley, 0.08 eV lower), at Γ (one valley, 0.14 eV lower) and further off at other points. Here k is in the reciprocal axes of the conventional cell. Valleys with a barrier of under 15 meV between them count as one. Where two bands cross, the interpolation can make the crossing look like a valley.", "The sums count the calculated bands' states within 1.2 eV of the band edges, with BoltzTraP2's limit on the Fermi function's argument (fd._FD_XMAX) set to 60. For the second set, our script finds the mean squared velocity at each energy in bins of 0.005 meV, on up to eight randomly shifted k-meshes.", "BoltzTraP2 interpolated the bands from 338 k-points that symmetry leaves distinct, and misses further points near the edges by about 3 meV. The crystal's lattice planes lie up to 10.5 Å apart, so each k-point near a band edge was put on a line of 16 across the zone, at right angles to those planes. As a check, the sums were repeated with lines of half as many, and with a Fourier series that is smoother from one line to the next, each time with other random shifts. That changes the given tables of Seebeck coefficients and conductivities by 4% or less, with a coefficient's size taken as at least 86 μV/K and at most 500."]}, "run_times": {"this_property": ["r²SCAN+SOC single point with band energies, 3 runs (56 atoms, 2×2×2 k-mesh): from 2.0 min (bands at 12 k-points) to 8.1 min (bands at 61 k-points) on 16 vCPUs (Intel Xeon), summing to 16 min.", "r²SCAN+SOC single point with band energies, 3 runs (56 atoms, 2×2×2 k-mesh): from 6.9 min (bands at 86 k-points) to 13 min (bands at 85 k-points) on 16 vCPUs (Intel Xeon), summing to 31 min.", "BoltzTraP2, band interpolation and Boltzmann transport, 3 runs (56 atoms, 55 bands): from 25 s (178 irreducible k-points) to 31 s (338 irreducible k-points) on 4 vCPUs (AMD EPYC), summing to 87 s.", "BoltzTraP2, band interpolation and search for valleys (56 atoms, 55 bands, 88 irreducible k-points): 3 s on 4 vCPUs (AMD EPYC).", "Together these used 13 vCPU-hours."]}}